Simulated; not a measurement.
{"material": "amorphous Al₁₁Te₈₉ oxide", "family": "optical oxide films and glasses", "design": {"base": "Te", "second": "Al", "second_percent": 11, "third": null, "third_percent": 0, "fourth": null, "fourth_percent": 0}, "nominal_atomic_percent": {"Al": 3.74, "O": 66.04, "Te": 30.22}, "method": "The learned potential PET-MAD-S 1.6 cooled 6 melts of about 101 atoms (starting temperature 2800 to 3000 K) at 62 to 67 K/ps, with its pressure corrected to DFT's, to 45% of their starting temperature, and then to 300 K in a few ps. r²SCAN+rVV10 then relaxed each glass's atoms and volume at 0 K. Springs kept the hot anions from pairing. So fast a quench leaves more disorder than a real glass has, and the composition may really crystallise or unmix. VASP then calculated the cells in r²SCAN+rVV10 at one k-point, without spin. A cell counts as relaxed if no force is over 0.15 eV/Å. A learned potential proposes how the ions follow a strain or a field, and directions in which it slides are pinned. That can leave one cell's modulus a fifth too high. The moduli are Voigt's averages, an upper bound. Neighbours are counted within 1.32 times the cation's usual distance to its three nearest anions, and their means are over the cations. The mean bond length averages each kind of bond's median. The formation energy is from the elements' crystals and molecules, whose runs had their own cutoff and k-meshes, with no correction. The electrons' responses are plain r²SCAN's. The spectrum is of independent electrons on a finer mesh, with the empty bands raised by HSE06's shift. Tauc's line is fitted where α is 30,000 to 200,000 per cm, and no gap is given where it ends well below the cells' lowest transitions. The index is at 633 nm, from ε∞ in a finite field, with that spectrum's dispersion.", "check_against_measurements": {"summary": "Against measurements on dense films and bulk glasses of oxides and oxynitrides, this method's mean error, and its root-mean-square error in a change, were: density 1% low and 5% (45 cases); Young's modulus 18% low and 21% (29 cases); index 1% high and 3% (34 cases); dielectric constant κ 3% low and 37% (76 cases); Tauc gap 13% low and 23% (31 cases, and 1 with no value). Over amorphous materials of all sorts, they were 1% high and 2% for 50 bond lengths, and 1% high and 13% for 53 coordination numbers. No formation energy or thermal conductivity was compared.", "properties": {"density": {"bar": "met", "least_change_taken_as_resolved": "12%"}, "Young's modulus": {"bar": "missed, with an error in a change of 21% (23% among films), against a bar of 11% and 64% for predicting no change", "least_change_taken_as_resolved": "26%"}, "refractive index": {"bar": "missed, with an error in a change of 4.1% among films, against a bar of 3.5% and 19% for predicting no change", "least_change_taken_as_resolved": "7%"}, "dielectric constant κ": {"bar": "missed, with an error in a change of 37% (45% among films), against a bar of 15% and 90% for predicting no change", "least_change_taken_as_resolved": "57%"}, "Tauc gap": {"bar": "missed, with an error in a change of 23%, against a bar of 9% and 39% for predicting no change", "least_change_taken_as_resolved": "26%"}, "mean bond length": {"bar": "missed, with an error in a change of 2.7% among films, against a bar of 2% and 22% for predicting no change", "least_change_taken_as_resolved": "4%"}, "mean coordination number": {"bar": "missed, with an error in a change of 13% (15% among films), against a bar of 10% and 69% for predicting no change", "least_change_taken_as_resolved": "17%"}}}, "density_g_per_cm3": {"mean": 5.335, "standard_error": 0.041, "cells": 6}, "youngs_modulus_gpa": {"mean": 45.835, "standard_error": 2.117, "cells": 6}, "refractive_index": {"mean": 2.12, "standard_error": 0.01, "cells": 4}, "static_dielectric_constant": {"mean": 19.092, "standard_error": 0.857, "cells": 4}, "tauc_gap_ev": {"mean": 3.539, "standard_error": 0.032, "cells": 4}, "mean_coordination": {"mean": 4.005, "standard_error": 0.03, "cells": 6}, "mean_bond_length_angstrom": {"mean": 1.932, "standard_error": 0.004, "cells": 6}, "formation_energy_ev_per_atom": {"mean": -1.281, "standard_error": 0.016, "cells": 6}, "reuss_lower_bound_on_youngs_modulus_gpa": 40.857, "neighbours": {"Al": {"O": {"number": 4.318, "median_distance_angstrom": 1.779}}, "O": {"Al": {"number": 0.238, "median_distance_angstrom": 1.779}, "Te": {"number": 1.82, "median_distance_angstrom": 1.952}}, "Te": {"O": {"number": 3.967, "median_distance_angstrom": 1.952}}}, "spectrum": {"note": "Near and below the gap it includes the defect states that so fast a quench leaves.", "photon_energy_ev": [2.5, 3.0, 3.5, 4.0, 4.5, 5.0, 5.5, 6.0, 6.5], "epsilon_2": [0.0, 0.0, 0.011, 0.379, 1.503, 2.781, 4.113, 5.088, 5.454]}, "notes_on_the_results": {"remarks": ["HSE06's highest filled and lowest empty levels at Γ, which may be a defect's, lie 3.44, 3.82, 3.73, 3.76 eV apart in the cells. It puts the six levels on each side of the gap 0.86 eV further apart, on average, than r²SCAN does.", "Tauc's line is fitted to the cells' mean r²SCAN spectrum of independent electrons, raised by that much, where α is 30,000 to 200,000 cm⁻¹. α first reaches 10,000 cm⁻¹ at 3.80 eV and 100,000 cm⁻¹ at 4.40 eV.", "The cells' own indices are 2.117, 2.107, 2.106, 2.148, and those cells' mean density is 5.290 g/cm³."]}, "run_times": ["melt and quench on the learned potential PET-MAD-S 1.6 (with VASP's single points, to correct its pressure), 6 runs (98 to 103 atoms): 7,873 to 8,431 s each on 4 vCPUs (AMD EPYC).", "r²SCAN+rVV10 relaxation in VASP, 6 runs (98 to 103 atoms): 347 to 2,510 s each on 16 vCPUs (AMD EPYC).", "r²SCAN response to a field in VASP, 4 runs (100 to 103 atoms): 617 to 2,359 s each on 16 vCPUs (AMD EPYC, Intel Xeon).", "r²SCAN+rVV10 force constants in VASP, 4 runs (100 to 103 atoms): 470 to 685 s each on 16 vCPUs (AMD EPYC, Intel Xeon).", "r²SCAN+rVV10 elastic constants in VASP, 6 runs (98 to 103 atoms): 628 to 1,438 s each on 16 vCPUs (AMD EPYC, Intel Xeon).", "HSE06 levels in VASP, 4 runs (100 to 103 atoms): 133 to 230 s each on 16 vCPUs (AMD EPYC).", "r²SCAN optical spectrum in VASP, 4 runs (100 to 103 atoms): 493 to 1,076 s each on 16 vCPUs (AMD EPYC)."]}